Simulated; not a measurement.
{"formula": "C29H32N4O4", "space_group": "I-4", "property": "spin–orbit splittings at the band edges", "method": {"name": "r²SCAN with spin–orbit coupling", "program": "dft", "known_error": "In our tests on 11 semiconductors with no atom heavier than tellurium, r²SCAN's split-off energies were typically 5% under the measured ones (in Carrier and Wei, arXiv:cond-mat/0403409), while its gaps are usually too narrow, and its spin splittings have had only one test against measurement (Sakano et al., arXiv:1205.3005)."}, "notes": ["The bands, and so the gap, were made self-consistent with spin–orbit coupling, with no atom moved.", "Coordinates of k are in the reciprocal axes of the conventional cell.", "The remaining notes are on the crystal's structure and ground state.", "In a crystal of molecules, the gap in r²SCAN+rVV10 was typically 35 to 45% narrower than by G₀W₀ in our tests."], "structure": {"cell": {"a": 12.533, "c": 8.123}, "sites": [["C", "2a", 0, 0, 0], ["C", "8g", -0.0023, 0.1012, 0.1045], ["C", "8g", 0.0539, 0.7242, 0.312], ["C", "8g", 0.0684, 0.649, 0.4364], ["C", "8g", 0.0994, 0.825, 0.3278], ["C", "8g", 0.1288, 0.6714, 0.577], ["C", "8g", 0.1601, 0.8484, 0.467], ["C", "8g", 0.1756, 0.7728, 0.5889], ["H", "8g", -0.0103, 0.1704, 0.0228], ["H", "8g", -0.005, 0.2963, 0.2067], ["H", "8g", 0.0211, 0.3751, 0.8175], ["H", "8g", 0.0301, 0.5719, 0.4249], ["H", "8g", 0.0719, 0.1086, 0.1747], ["H", "8g", 0.072, 0.1928, 0.5197], ["H", "8g", 0.1111, 0.2995, 0.7197], ["H", "8g", 0.2229, 0.7927, 0.6966], ["O", "8g", 0.0901, 0.9053, 0.2149], ["N", "8g", 0.0998, 0.3639, 0.7926]], "relaxed_in": "r²SCAN+rVV10", "starting_structure": "a measured one from the Crystallography Open Database"}, "values": {"r²SCAN_gap_without_the_coupling_eV": 3.35, "r²SCAN_gap_with_the_coupling_eV": 3.35, "valence_top_at": "near k = (0.04, 0, 0.62)", "conduction_bottom_at": "near k = (0.46, 0.5, 0.38)", "valence_spin_splitting_meV": 0, "conduction_spin_splitting_meV": 0}, "ground_state": {"method": "r²SCAN+rVV10", "program": "dft", "energy_above_hull_meV_per_atom": 192, "magnetic_order": "none"}, "notes_on_the_results": {"notes": ["Without the coupling, neither edge is a threefold level that lies clear of the other bands, so no split-off energy is given.", "Spins at the valence edge: the band's two branches lie within 1 meV of each other. The edge is a valley away from the k-points at which time reversal makes them meet, so it has no linear coefficient.", "Spins at the conduction edge: the band's two branches lie within 1 meV of each other. The edge is a valley away from the k-points at which time reversal makes them meet, so it has no linear coefficient."]}, "run_times": {"this_property": ["r²SCAN single point, 2 runs (69 atoms): 16 s (3×3×3 k-mesh) and 25 s (81 k-points) on 16 vCPUs (Intel Xeon).", "r²SCAN single point with band energies, 2 runs (69 atoms, 3×3×3 k-mesh): 37 s (bands at 28 k-points) and 38 s (bands at 26 k-points) on 16 vCPUs (Intel Xeon).", "r²SCAN+SOC single point with band energies (69 atoms, 3×3×3 k-mesh, with a search for the band edges over many further k-points): 1.9 min on 16 vCPUs (Intel Xeon).", "Together these used 61 vCPU-minutes."]}}